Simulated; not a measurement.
{"formula": "Ga4AsP3", "space_group": "P-43m", "property": "quasiparticle band gap", "method": {"name": "G₀W₀ from r²SCAN, without phonons or spin–orbit coupling, but for the values that name the coupling", "program": "dft", "known_error": "In our tests on 44 semiconductors without heavy atoms, none an oxide, G₀W₀ from r²SCAN missed the measured band gap by 0.15 eV on average, and was more often too wide."}, "notes": ["For the gap with spin–orbit coupling, each band edge is moved as the coupling moves it in r²SCAN.", "The DFT code gives the quasiparticle levels, and our own scripts extrapolate them in plane waves and k-points and interpolate them onto a denser mesh of k-points."], "values": {"band_gap_eV": 2.09, "gap_type": "direct", "valence_top_at": "Γ", "conduction_bottom_at": "Γ", "least_direct_gap_eV": 2.09, "numerical_error_eV": 0.06, "quasiparticle_weight_at_valence_top": 0.78, "quasiparticle_weight_at_conduction_bottom": 0.8, "gap_between_the_same_states_in_r²SCAN_eV": 1.57, "gap_between_the_same_states_with_bare_exchange_eV": 6.8, "band_gap_with_spin_orbit_eV": 2.04, "least_direct_gap_with_spin_orbit_eV": 2.04}, "measured": ["Measured on GaP0.75As0.25 (alloy, F-43m): band gap 2.12 eV (300 K, indirect, single-crystal epitaxial film, optical measurement)."], "structure": {"cell": {"a": 5.505}, "sites": [["Ga", "4e", 0.2542, 0.2542, 0.2542], ["As", "1a", 0, 0, 0], ["P", "3c", 0, 0.5, 0.5]], "relaxed_in": "r²SCAN", "starting_structure": "an ordered model of a disordered alloy, made by putting other elements into a structure from the Materials Project or the Crystallography Open Database and relaxing it with the learned potential PET-OMat"}, "ground_state": {"method": "r²SCAN", "program": "dft", "energy_above_hull_meV_per_atom": 6, "band_gap_eV": 1.57, "magnetic_order": "none"}, "notes_on_the_results": {"notes": ["On 54 k-points, with the screening and the empty bands cut off at 100 eV, G₀W₀'s gap is an unconverged 1.90 eV. Extrapolating the mesh, from 32 and 54 points, changes that by +0.01 eV. Extrapolating the basis, by runs with harder PAW files and cutoffs of up to 400 eV on a coarser mesh, and by a remainder that is fitted to higher cutoffs in small cells, changes it by +0.18 eV. The numerical error is about ±0.06 eV, mostly from the basis."]}, "run_times": {"this_property": ["G₀W₀@r²SCAN quasiparticle energies with their ground state, 6 runs (8 atoms): from 9 s (2 k-points, 420 bands, 100 eV screening cutoff) to 41 s (2 k-points, 1,645 bands, 260 eV screening cutoff) on 4 vCPUs (AMD EPYC), summing to 2.4 min.", "G₀W₀@r²SCAN quasiparticle energies with their ground state (8 atoms, 2 k-points, 3,087 bands, 400 eV screening cutoff): 35 s on 16 vCPUs (AMD EPYC).", "r²SCAN single point with band energies (8 atoms, 54 k-points, bands at 8 k-points): 7 s on 4 vCPUs (AMD EPYC).", "r²SCAN+SOC single point with band energies (8 atoms, 54 k-points, with a search for the band edges over many further k-points): 10 s on 16 vCPUs (AMD EPYC).", "Together these used 22 vCPU-minutes."]}}